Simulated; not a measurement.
{"formula": "CsK2CdCl5", "space_group": "Immm", "property": "refractive index and optical absorption", "method": {"name": "r²SCAN+rVV10 by independent particles, moved to HSE06's gap, without excitons, local fields, phonons or spin–orbit coupling", "program": "dft", "known_error": "In our tests on 54 crystals with direct gaps over 1.2 eV, it missed the refractive index measured below the gap by 3% on average, while Abbe numbers were about a quarter too high, and absorption near the edge was often only half the measured."}, "notes": ["The onsets rest on HSE06's gap, which is too narrow in such halides, and leave out excitons, which lower a real edge and so take back part of that error. In our tests on five, that gap lay from 1.5 eV under the measured edge of absorption to 0.3 above it.", "The remaining notes are on the crystal's structure and ground state.", "The gap of a halide in r²SCAN+rVV10 is typically 25 to 35% too narrow, by our tests."], "structure": {"cell": {"a": 5.079, "b": 7.429, "c": 14.717}, "sites": [["Cs", "2a", 0, 0, 0], ["K", "4j", 0.5, 0, 0.2932], ["Cd", "2c", 0.5, 0.5, 0], ["Cl", "2d", 0.5, 0, 0.5], ["Cl", "8l", 0, 0.2429, 0.3694]], "relaxed_in": "r²SCAN+rVV10", "starting_structure": "a calculated one from the Alexandria database"}, "values": {"refractive_index_at_long_wavelengths": 1.64, "electronic_permittivity": 2.7, "refractive_index_at_589_nm": 1.66, "refractive_index_at_589_nm_by_polarisation": {"along a": 1.67, "along b": 1.66, "along c": 1.67}, "birefringence_at_long_wavelengths": 0.014, "birefringence_at_589_nm": 0.015, "abbe_number": 43, "onset_of_direct_absorption_at_1_per_μm_eV": 5.4, "onset_above_band_gap_eV": 0.3, "onset_of_direct_absorption_at_10_per_μm_eV": 6.05, "direct_absorption_at_589_nm_per_μm": 0, "efficiency_of_an_ideal_solar_cell_0.5_μm_thick_by_direct_absorption_percent": 0.0}, "ground_state": {"method": "r²SCAN+rVV10", "program": "dft", "energy_above_hull_meV_per_atom": 19, "magnetic_order": "none"}, "notes_on_the_results": {"notes": ["Every transition is moved up by 0.79 eV, which makes the least direct gap 5.12 eV, as in HSE06. The band gap in HSE06 is 5.10 eV, and without phonons nothing is absorbed between the two.", "The transition across r²SCAN+rVV10's least direct gap, at Γ, is forbidden or nearly so: its Kane energy 2|p|²/m is under 0.01 eV. The first transition at that point whose mean Kane energy is 1 eV or more lies 0.20 eV higher.", "Some polarisation reaches 1 per μm at 5.33 eV, and at 5.73 eV all of them do, a spread of 0.40 eV. By axis, it is first reached at 5.73 eV along a, 5.33 eV along b and 5.70 eV along c.", "Up to 12 eV, the mean ε₂, smoothed by 0.1 eV, has peaks of 2.0 at 7.8 eV, 3.7 at 8.7 eV and 3.6 at 10.5 eV."]}, "run_times": {"this_property": ["HSE06 single point with band energies (9 atoms, 32 k-points, bands at 3 k-points): 17 s on 16 vCPUs (Intel Xeon).", "r²SCAN+rVV10 single point with independent-particle optics (9 atoms, 64 k-points, 32-point k-mesh for the optics, 90 bands, k·p interpolation between the k-points): 64 s on 4 vCPUs (Intel Xeon).", "r²SCAN+rVV10 single point with independent-particle optics (9 atoms, 64 k-points, 1 k-point for the optics, 24 empty bands): 42 s on 4 vCPUs (Intel Xeon).", "Together these used 12 vCPU-minutes."]}}